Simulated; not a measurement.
{"formula": "Cs2CrBr2Cl4", "space_group": "Fmmm", "property": "relaxed structure and formation energy", "method": {"name": "r²SCAN+U+rVV10 (U = 1 eV on Cr)", "program": "dft", "known_error": "On oxides and halides with a U in our tests, it missed measured formation enthalpies by 0.03 eV per atom and volumes by 2% on average. Its competing phases and elements may have used any of our builds. Put on one zero, their energies agreed within 0.13 meV per atom in nine of ten, but about one magnetic run in fifty ended in another state."}, "notes": ["A learned potential took the relaxation's first steps, and DFT finished it. No distortion of lower symmetry was looked for, except any that an order of spins or orbitals brings, so the crystal may be unstable against one.", "The hull is built from a list of measured and predicted phases of these elements, in the same method. Most of those were relaxed by a learned potential and then loosely by DFT, which in a few left the potential's cell as it was.", "The energies of the metals with a U, and of O₂, F₂ and Cl₂, each have a shift that is fitted to measured formation enthalpies.", "The states at the Fermi level are averaged over about 0.1 eV.", "A label such as Cl1 counts that element's sites, in the structure's order.", "The formation energy is relative to bcc Cs, Cr's fitted energy, solid Br₂ and Cl₂'s fitted energy.", "Our list of phases has no other structure of this formula, so none was compared.", "r²SCAN+U+rVV10 can choose the wrong magnetic order, or give one to a crystal that really has none."], "caution": "Some of these results are doubtful; see the notes after them.", "values": {"formation_energy_eV_per_atom": -1.581, "energy_above_hull_meV_per_atom": 101, "band_gap_eV": 0.0, "states_at_fermi_level_per_eV_per_atom": 0.65, "unenhanced_sommerfeld_coefficient_mJ_per_K2_per_mol_of_atoms": 1.54, "density_g_per_cm3": 3.89, "volume_Å3_per_atom": 29.41, "magnetic_order": "ferromagnetic", "kind_of_order_is_decided_in_this_method": false, "net_moment_μB_per_formula_unit": 2.01, "dimensions_of_bonding": 3, "is_polar": false, "nearest_neighbours_Å": {"Cr–Cl": 2.34, "Cr–Br": 2.49, "Cs–Cl": 3.49}, "neighbours": {"Cs": "8 Cl (4 at 3.49 and 4 at 3.64 Å) and 4 Br at 3.76 Å [CsCl₈Br₄ cuboctahedron]", "Cr": "4 Cl (2 at 2.34 and 2 at 2.35 Å) and 2 Br at 2.49 Å [CrCl₄Br₂ octahedron]", "Br": "1 Cr at 2.49 Å and 4 Cs at 3.76 Å", "Cl1": "1 Cr at 2.34 Å and 4 Cs at 3.64 Å", "Cl2": "1 Cr at 2.35 Å and 4 Cs at 3.49 Å"}, "lowest_mixture_of_other_formulas": [{"formula": "Cs3Cr2Cl9", "space_group": "P6_3/mmc", "share_of_atoms": 0.691, "formation_energy_eV_per_atom": -1.889, "structure_is_from": "the Materials Project"}, {"formula": "CsBr3", "space_group": "Pnma", "share_of_atoms": 0.222, "formation_energy_eV_per_atom": -1.102, "structure_is_from": "the Materials Project"}, {"formula": "Cs3Cr2Br9", "space_group": "P6_3/mmc", "share_of_atoms": 0.086, "formation_energy_eV_per_atom": -1.518, "structure_is_from": "the Materials Project"}], "energy_above_that_mixture_meV_per_atom": 101}, "structure": {"cell": {"a": 9.417, "b": 10.161, "c": 11.065}, "sites": [["Cs", "8f", 0.25, 0.25, 0.25], ["Cr", "4a", 0, 0, 0], ["Br", "8g", 0.2644, 0, 0], ["Cl", "8h", 0, 0.2302, 0], ["Cl", "8i", 0, 0, 0.2121]], "relaxed_in": "r²SCAN+U+rVV10 (U = 1 eV on Cr)", "before_relaxation": {"source": "a calculated one from the Alexandria database", "space_group": "I4/mmm", "cell": {"a": 7.658, "c": 10.27}, "sites": [["Cs", "4d", 0, 0.5, 0.25], ["Cr", "2a", 0, 0, 0], ["Br", "4e", 0, 0, 0.2418], ["Cl", "8h", 0.2137, 0.2137, 0]]}}, "notes_on_the_results": {"notes": ["The crystal's relaxation began in space group I4/mmm with 9 atoms in the primitive cell, and didn't keep that symmetry.", "The magnetic order is undecided, since the lowest states are too close to rank with confidence.", "The starting structure's symmetry leaves electrons in a partly filled degenerate level, so strains that split it were tried too, and led to this state.", "Occupations of the d shells' natural orbitals, out of 1 for each spin, with U = 1 eV on Cr: Cr, majority 0.99 × 2, 0.81, 0.46, 0.41 and minority 0.29, 0.28, 0.09 × 3.", "The electrons with a U may settle in several states, and this is the lowest that a search found in this cell.", "The crystal comes out as a metal with its U, which suits insulators: a U favours moments, and an order of charges or orbitals that would open a gap can be missed."]}, "run_times": {"relaxation_and_ground_state": ["The learned potential PET-OMat, first guess at the structure, which DFT may not use (9 atoms): 7 s on 4 vCPUs (AMD EPYC).", "r²SCAN+U+rVV10 single point, 27 runs (9 atoms, spin-polarised): from 10 s (3×3×3 k-mesh) to 32 s (128 k-points, light settings) on 4 vCPUs (Intel Xeon), summing to 8.2 min.", "r²SCAN+U+rVV10 single point, 13 runs (spin-polarised): from 8 s (18 atoms, 64 k-points, light settings) to 59 s (18 atoms, 192 k-points) on 16 vCPUs, summing to 4.6 min.", "r²SCAN+U+rVV10 search for the lowest filling of the orbitals, 3 runs (9 atoms, spin-polarised, light settings): from 25 s (16 k-points) to 2.2 min (2×2×2 k-mesh) on 4 vCPUs (Intel Xeon), summing to 3.0 min.", "r²SCAN+U+rVV10 single point, 2 runs (9 atoms): 17 s (5×5×5 k-mesh, light settings) and 37 s (3×3×3 k-mesh, spin-polarised) on 4 vCPUs (Intel Xeon).", "r²SCAN+U+rVV10 relaxation, 5 runs (spin-polarised): from 10 s (9 atoms, 144 k-points, 2 steps) to 30 s (9 atoms, 192 k-points, 3 steps) on 16 vCPUs (Intel Xeon), summing to 1.9 min.", "r²SCAN+U+rVV10 single point with band energies, 2 runs (9 atoms, 7×7×7 k-mesh, spin-polarised): 25 s (bands at 8 k-points) and 31 s (bands at 148 k-points) on 16 vCPUs (Intel Xeon).", "Together these used 2.8 vCPU-hours."]}}